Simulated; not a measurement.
{"formula": "C13H12BrN3O4", "space_group": "Cc", "property": "effective masses", "method": {"name": "r²SCAN+rVV10 without spin–orbit coupling or phonons, as the bare bands' conductivity masses, averaged over each edge's carriers at 300 K", "program": "The DFT code and BoltzTraP2 26.3.1"}, "notes": ["A carrier's mass is the harmonic mean over directions.", "The distance to the next band is the least at one k-point, among the states within 0.1 eV of the edge.", "A density-of-states mass gives the effective density of states at 300 K, and can lie under the conductivity mass where a band isn't parabolic.", "Values are capped at 50 mₑ. A heavier mass is only rough, and the interpolation's noise can make it far too light.", "Coordinates of k are in the reciprocal axes of the conventional cell.", "The remaining notes are on the crystal's structure and ground state.", "In a crystal of molecules, the gap in r²SCAN+rVV10 was typically 35 to 45% narrower than by G₀W₀ in our tests."], "values": {"electron_mass_mₑ": 38, "electron_masses_by_direction_mₑ": {"along c": 14, "normal to the bc plane": "over 50", "along b": "over 50"}, "electron_density_of_states_mass_mₑ": 18, "effective_density_of_conduction_states_at_300_K_per_cm3": 2e+21, "conduction_bottom_at": "zone-boundary point k = (0.5, 0.5, −0.5)", "distance_to_the_next_conduction_band_eV": 0.0, "hole_mass_mₑ": 13, "hole_masses_by_direction_mₑ": {"at 8° from c": 6.4, "along b": 23, "at 8° from the normal to the bc plane": 28}, "hole_density_of_states_mass_mₑ": 11, "effective_density_of_valence_states_at_300_K_per_cm3": 9.8e+20, "valence_top_at": "near k = (0.01, 1, −0.38)", "distance_to_the_next_valence_band_eV": 0.0}, "structure": {"cell": {"a": 11.81, "b": 19.608, "c": 7.095, "beta": 125.19}, "sites": [["C", "4a", 0, 0.019, 0], ["C", "4a", 0.0059, 0.2059, 0.4541], ["C", "4a", 0.0221, 0.2399, 0.1825], ["C", "4a", 0.0829, 0.4627, 0.2919], ["C", "4a", 0.1336, 0.1978, 0.3237], ["C", "4a", 0.1394, 0.4736, 0.81], ["C", "4a", 0.1651, 0.4051, 0.3457], ["C", "4a", 0.1866, 0.0573, 0.6255], ["C", "4a", 0.2156, 0.1317, 0.6927], ["C", "4a", 0.2749, 0.466, 0.8797], ["C", "4a", 0.3003, 0.4112, 0.4123], ["C", "4a", 0.3554, 0.4757, 0.4295], ["C", "4a", 0.4597, 0.2993, 0.1079], ["H", "4a", 0.019, 0.2365, 0.7515], ["H", "4a", -0.003, 0.2663, 0.0294], ["H", "4a", 0.1216, 0.3553, 0.3336], ["H", "4a", 0.201, 0.1427, 0.828], ["H", "4a", 0.1976, 0.0453, 0.4867], ["H", "4a", 0.2564, 0.0248, 0.774], ["H", "4a", 0.3213, 0.1446, 0.7557], ["H", "4a", 0.3165, 0.416, 0.8904], ["H", "4a", 0.3509, 0.2851, 0.0125], ["H", "4a", 0.3643, 0.3665, 0.4512], ["H", "4a", 0.4756, 0.3498, 0.1831], ["H", "4a", 0.4767, 0.0423, 0.7368], ["O", "4a", 0.0455, 0.0456, 0.5473], ["O", "4a", 0.0709, 0.0666, 0.0168], ["O", "4a", 0.2448, 0.2094, 0.1532], ["O", "4a", 0.3224, 0.1342, 0.4267], ["N", "4a", 0.1222, 0.176, 0.4972], ["N", "4a", 0.2396, 0.179, 0.3011], ["N", "4a", 0.4431, 0.2558, 0.7634], ["Br", "4a", 0.0275, 0.3949, 0.7355]], "relaxed_in": "r²SCAN+rVV10", "starting_structure": "a measured one from the Crystallography Open Database"}, "ground_state": {"method": "r²SCAN+rVV10", "program": "dft", "energy_above_hull_meV_per_atom": 363, "magnetic_order": "none"}, "notes_on_the_results": {"notes": ["Electrons, whose edge lies at the zone-boundary point k = (0.5, 0.5, −0.5): 14.5 mₑ along c, 150 normal to the bc plane and 280 along b, with a harmonic mean of 37.8. Their density-of-states mass, with all bands and valleys, is 18.4 mₑ. At the edge's own wavevector, the next band lies 0.02 eV higher. Among the states within 0.1 eV of the edge, that vertical distance falls to zero."], "on_the_method": {"known_error": "We have no test on crystals of molecules or on bands as narrow as its electrons' and holes', whose masses depend strongly on the functional, and whose real carriers often hop as small polarons."}}, "run_times": {"this_property": ["r²SCAN+rVV10 single point with band energies, 6 runs (66 atoms, 16 k-points): from 15 s (bands at 2 k-points) to 8.4 min (bands at 320 k-points) on 16 vCPUs (Intel Xeon), summing to 17 min.", "BoltzTraP2, band interpolation and Boltzmann transport (66 atoms, 6 bands, 205 irreducible k-points): 3 s on 4 vCPUs (AMD EPYC).", "Together these used 4.7 vCPU-hours."]}}